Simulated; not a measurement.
{"formula": "BaBeCl4", "space_group": "P2_1/m", "property": "Bader charges", "method": {"name": "r²SCAN+rVV10, with Bader's analysis of the density", "program": "our DFT code", "known_error": "In our tests on over 100 crystals, our DFT code's and VASP's mean charges of an element differed by 0.01 e in the median, and by about 0.3 e at most, in perchlorates, where our DFT code's match a calculation with all the electrons."}, "notes": ["A Bader charge is not an oxidation state: in a salt it's usually smaller, and in an alloy it also counts how the atoms share the space.", "Our own script averages the atoms' charges, and gives any maximum of the density on a bond between two like atoms of a non-metal or metalloid to those atoms.", "The remaining notes are on the crystal's structure and ground state.", "The gap of a halide in r²SCAN+rVV10 is typically 25 to 35% too narrow, by our tests."], "structure": {"cell": {"a": 5.92, "b": 9.275, "c": 6.078, "beta": 98.77}, "sites": [["Ba", "2e", 0.1189, 0.25, 0.1632], ["Be", "2e", 0.6061, 0.25, 0.6718], ["Cl", "2e", 0.2658, 0.25, 0.6822], ["Cl", "2e", 0.6504, 0.25, 0.3498], ["Cl", "4f", 0.2472, 0.5743, 0.165]], "relaxed_in": "r²SCAN+rVV10", "starting_structure": "a calculated one from the Alexandria database"}, "values": {"mean_charges_e": {"Ba": 1.64, "Be": 1.73, "Cl": -0.84}, "mean_basin_volumes_Å3": {"Ba": 26.4, "Be": 1.8, "Cl": 33.3}}, "ground_state": {"method": "r²SCAN+rVV10", "program": "our DFT code", "energy_above_hull_meV_per_atom": 21, "magnetic_order": "none"}, "notes_on_the_results": {"notes": ["The basins leave out 2% of the cell, where the density is under 0.001 electrons per bohr³.", "The remaining notes are on the crystal's structure and ground state.", "The crystal lies 21 meV per atom above another structure of this formula, one built by analogy with a form of SrBeF₄, in space group P2_1/c."]}, "run_times": {"this_property": ["Our DFT code, r²SCAN+rVV10 single point with Bader charges (12 atoms, 120 k-points): 9 s on 16 vCPUs (AMD EPYC)."]}}